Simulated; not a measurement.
{"fragment": "O", "formula": "O", "covered_by": "CO*, 4 in the cell, or 3.0 a nm²", "face": "Mo₃Si(110)", "about": "Part of a network of reactions for the thermal atomic layer deposition of Mo3Si on itself. The slab was cut from the crystal at rev-vdW-DF2's lattice (a = 4.891 Å), and is 6.7 Å thick, with its lowest 44% of atoms held and Si outermost. In rev-vdW-DF2 it had the lowest surface energy of 15 endings of 5 low-index faces that aren't polar, each in its smallest cell, at chemical potentials midway between those of the film's equilibria with its two neighbouring solids. In rev-vdW-DF2's tests of this slab with Cl, CO and an adatom, a finer k-mesh than the energies' moved an energy of adsorption by up to 0.008 eV (0.5%), a wider cell (where the site was the same) by 0.005 eV (0.3%), and more held layers by 0.05 eV (3.1%), where the percentages are of those energies' mean size.", "method": "Plane-wave PAW DFT in our DFT code. rev-vdW-DF2 made the structures and vibrations, from starts that learned potentials proposed, and r²SCAN+rVV10, optB88-vdW and RPBE are single points on those structures. optB88-vdW is close kin to rev-vdW-DF2, so their agreement shows little. RPBE has no dispersion, so it binds large fragments too weakly, to the slab and to each other. A star marks what is adsorbed. Energies are electronic, with no zero-point energy unless they say so. PET-MAD ran with D3 dispersion. The slab is Mo48Si24, with its lowest 32 atoms held, in a cell of 1.35 nm² by 22.5 Å, with a dipole correction. Its k-mesh is 2×2 shifted for structures and 3×3 shifted for energies, which are extrapolated from a Gaussian smearing of 0.2 eV. Each energy had a search for lower electronic states. rev-vdW-DF2's also tested for a magnet, and the other methods have spin only where it found one. In a bond or a structure the slab's atoms are marked (s) and the layer's (l), and z is from the slab's highest atom under the layer alone. Atoms count as bonded within 1.22 times the sum of their covalent radii plus 0.1 Å, and hollows of different stacking aren't told apart. Wavenumbers are with the slab held still, so by the reduced mass the stretch of a bond to one of its atoms is too low, by up to about half where that atom is much the lighter. The layer is held still too, so the stretch of a heavy atom's bond to one of its light atoms can be several times too low. The layer's copies are spectators, and whatever the equation names is added to them. Every structure has that same count, which stay whole on the slab but are arranged anew, and its energy is taken against the layer alone, as its own search arranged it, which needn't be the lowest way. What is added can squeeze the spectators into the rest of a small cell, which can cost more than on a wide face at this coverage. Only a metal atom that is added, bare or in a complex, may bond to spectators, and not if one of its ligands is their like. Any other bond to one counts as another species, and so as another step. Whether such a layer would form, or last at a process's temperature, isn't tested here.", "the_layer_alone_in_rev-vdW-DF2": {"copies_by_their_bonds": {"C to 1 Mo": 4}}, "known_errors": ["Against 9 binding energies of H, O and small molecules on Ru, Rh and Ir, derived from measurements, the mean absolute error was 0.33 eV (29% of the mean size) in rev-vdW-DF2, 0.49 (43%) in r²SCAN+rVV10, 0.33 (29%) in optB88-vdW and 0.29 (25%) in RPBE. In rev-vdW-DF2, all of them were too strong. RPBE's error is mostly that of NH₃ and two alkanes, which it binds too weakly or not at all. In rev-vdW-DF2, 7 differences between them of over 0.2 eV (0.61 on average) were 25% off, and 100% had the right sign. So rev-vdW-DF2 missed our pass mark (0.2 eV and 25%, with differences under 50% off and 85% right in sign). Trends between faces are barely tested. No measured case had a halogen, a precursor or a large ligand, or was on Mo or a compound.", "That check is of clean faces. Among spectators only two values were checked, water's binding among O on Ru and CO's barrier to burning among O on Rh (with 0.44 of a layer, against the measured 0.5), and the mean absolute error was 0.18 eV (20% of the mean size) in rev-vdW-DF2, 0.33 (37%) in r²SCAN+rVV10, 0.18 (21%) in optB88-vdW and 0.27 (30%) in RPBE. These are too few for a pass.", "A lower arrangement may exist. A fragment that is no step's reactant has seldom had such a start.", "Of 161 random states and tops on covered faces, a search twice as long from another seed found one lower by over 0.1 eV for 29 (18%), by 1.12 eV at most, and only a higher one for 25. It found one for 1 of the 2 that had none.", "In 14 random cases with no spin in the narrower cells, VASP's r²SCAN+rVV10 gave the saddles' heights over their two ends within 0.008 eV of this program's on average (1.0% of their mean size), and 0.04 eV at worst."], "search": "The learned potential PET-MAD relaxed 64 starts, and then 48 changes to the lowest. Another learned potential relaxed the lowest again. DFT relaxed 5 of the proposed structures.", "reaction": "H2O(g) → O* + H2(g)", "its_energy_eV": {"covered": {"rev-vdW-DF2": -0.76, "r²SCAN+rVV10": -0.73, "optB88-vdW": -0.86, "RPBE": -0.34, "range": "0.52 eV, 77% of their mean size (0.13 eV without RPBE)", "signs": "agree"}, "clean": {"rev-vdW-DF2": -0.66, "r²SCAN+rVV10": -0.6, "optB88-vdW": -0.76, "RPBE": -0.25}}, "rise_from_the_clean_face_eV": {"rev-vdW-DF2": -0.09, "r²SCAN+rVV10": -0.13, "optB88-vdW": -0.09, "RPBE": -0.09, "range": "0.04 eV, of values near zero (0.04 eV without RPBE)", "signs": "agree"}, "in_rev-vdW-DF2": {"bonded": "O to 2 Mo and 1 Si", "bonded_on_the_clean_face": "O to 2 Mo and 1 Si", "bonds_to_the_slab_Å": {"O1–Si(s)": [1.69], "O1–Mo(s)": [2.15, 2.28]}, "bader_charge_e": -1.35, "work_function_eV": {"the_layer_alone": 5.27, "with_it": 5.35}, "wavenumbers_cm-1": "251 367 606", "to_the_nearest_spectators_Å": ["O1–C(l) 3.21", "O1–C(l) 5.39", "O1–C(l) 5.99"], "structure_Å": "O1 0.00 0.00 0.90; Mo(s) -0.28 -1.75 -0.53; Mo(s) -1.14 1.10 -0.55; Si(s) 1.40 0.35 0.02; C(l) 2.70 -1.59 1.57; C(l) 3.79 3.78 1.60; C(l) 3.64 -4.70 1.58"}, "run_times": ["a search for a fragment's layers with the learned potential PET-MAD (112 atoms): 2,717 s on 16 vCPUs (AMD EPYC).", "anneals by molecular dynamics, and relaxations with a learned potential, and not DFT (80 atoms): 145 s on one shared H100.", "relaxations with a learned potential, and not DFT, 2 runs (80 to 81 atoms): 2 s each on one shared H100.", "rev-vdW-DF2 relaxation of a slab in our DFT code, 9 runs (80 to 81 atoms): 59 to 253 s each on 16 vCPUs (AMD EPYC, Intel Xeon).", "rev-vdW-DF2 single point on a slab in our DFT code, with a search for lower electronic states, 3 runs (80 to 81 atoms): 21 to 348 s each on 16 vCPUs (AMD EPYC).", "a search for a fragment's poses with the learned potential PET-MAD (73 atoms): 76 s on 16 vCPUs (AMD EPYC).", "a search for a fragment's poses among spectators with the learned potential PET-MAD (81 atoms): 147 s on 16 vCPUs (AMD EPYC).", "r²SCAN+rVV10 single point on a slab in our DFT code, with a search for lower electronic states, 2 runs (80 to 81 atoms): 187 to 246 s each on 16 vCPUs (AMD EPYC, Intel Xeon).", "optB88-vdW single point on a slab in our DFT code, with a search for lower electronic states, 2 runs (80 to 81 atoms): 62 to 74 s each on 16 vCPUs (AMD EPYC, Intel Xeon).", "RPBE single point on a slab in our DFT code, with a search for lower electronic states, 2 runs (80 to 81 atoms): 64 to 86 s each on 16 vCPUs (AMD EPYC, Intel Xeon).", "rev-vdW-DF2 force constants of an adsorbate by finite differences in our DFT code (81 atoms): 101 s on 16 vCPUs (AMD EPYC)."]}